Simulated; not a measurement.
{"material": "Cmcm HfTe₅(010) on P6₃/mmc Re(10-10)", "family": "joints between two conductors", "design": {"substrate": "Re", "film": "HfTe5", "fit": 1}, "method": "One abrupt interface between two stoichiometric slabs in vacuum, at 0 K, with the film strained to the substrate. Each crystal was relaxed beforehand in r²SCAN+rVV10 in VASP. The learned potential PET-MAD ranked its faces and endings, and with D3 chose the arrangement, and but for a ferromagnet set the film's thinning and inner displacements and each slab's far face, which DFT holds as they are. r²SCAN+rVV10 in our DFT code (PAW, 480 eV, dipole correction) relaxed up to 6 Å on each side of the interface, and the same atoms of each slab alone, for up to three pairs of endings. The values are those of the pair with the highest work of separation less what its two cuts cost in the potential.", "check_against_measurements": {"summary": "The works were compared with published values for 30 pairs. The 6 pairs of solid elements, whose values rest on estimated surface energies, were 0.27 J/m² off (root mean square), but the 24 of a metal on a carbide, nitride or boride, mostly measured as liquid drops and then raised by 28% (the median by which the solid metals' calculated surface energies exceed their liquids' measured surface tensions), were 1.3 J/m² too high on average, and their differences hardly beat predicting none (1.15 against 1.26 J/m²). The work functions of 41 faces, nearly all of elements, were 0.31 eV off, and 0.11 eV too low on average. Works between other compounds, and the distance, are unchecked. About a fifth of the library was added after this comparison: most of its magnets, ordered alloys and semimetals, every crystal of over 24 atoms, and those with Pr, Nd or a noble gas.", "properties": {"work of separation": {"bar": "missed, with an error in a change of 1.18 J/m², against a bar of 0.45 and 1.44 for predicting no change", "least_change_taken_as_resolved": "1.45 J/m²"}, "contact potential": {"bar": "missed, with an error in a change of 0.41 eV, against a bar of 0.30 and 0.82 for predicting no change", "least_change_taken_as_resolved": "0.45 eV"}}}, "warnings": ["Nothing tests whether the two crystals would react, or whether this interface could be grown. Other faces, endings or oxygen contents can give very different values."], "caution": "Some of these results are doubtful; see the notes after them.", "substrate": {"formula": "Re", "space_group": "P6_3/mmc", "lattice_lengths_A": [2.751, 2.751, 4.448], "face": "(10-10)", "cells_in_the_ending": 1, "outer_planes_before_relaxing": "Re, Re at 0.8 Å, Re at 2.4 Å", "bare_work_function_eV": 4.8}, "film": {"formula": "HfTe5", "space_group": "Cmcm", "lattice_lengths_A": [3.994, 14.745, 13.71], "face": "(010)", "cells_in_the_ending": 1, "outer_planes_before_relaxing": "Te₂, HfTe at 1.5 Å, Te₂ at 2.1 Å", "bare_work_function_eV": 4.75}, "fit": "2 cells of HfTe₅(010) on 9 of Re(10-10), with [100] along [1-210], in 110.1 Å² and 138 atoms; the film is strained by +3.3% and −2.7% in the plane and −0.1% along its normal", "values": {"work_of_separation_J_per_m2": 1.81, "shortest_distance_across_A": 2.63, "contact_potential_eV": -0.05}, "standard_errors": {}, "definitions": {"work_of_separation_J_per_m2": "The energy to part the interface into two relaxed slabs, with the film still strained.", "shortest_distance_across_A": "The shortest distance between an atom of the substrate and one of the film.", "contact_potential_eV": "The film's work function less the substrate's, on the bare faces that join."}, "search": ["the learned potential PET-MAD, with D3's dispersion, relaxed 32 placings, and has a work of separation of 1.99 J/m² for this one", "Re ends, before relaxing and in one cell of its face, in Re, Re at 0.8 Å, Re at 2.4 Å", "HfTe₅ ends, before relaxing and in one cell of its face, in Te₂, HfTe at 1.5 Å, Te₂ at 2.1 Å"], "other_endings": [], "bonding": "shortest distance across 2.63 Å (Te–Re, the film's atom first); contacts within 1.17 times their covalent radii and 0.7 Å of both atoms' shortest: Te–Re 20.9 per nm² at 2.63–3.31 Å, Hf–Re 2.7 per nm² at 3.15–3.17 Å", "structure": {"cell_A": [[8.253, 0.0, 0.0], [0.0, 13.343, 0.0], [0.0, 0.0, 38.4]], "symbols": "Re Re Re Re Re Re Re Re Re Re Re Re Re Re Re Re Re Re Re Re Re Re Re Re Re Re Re Re Re Re Re Re Re Re Re Re Re Re Re Re Re Re Re Re Re Re Re Re Re Re Re Re Re Re Re Re Re Re Re Re Re Re Re Re Re Re Re Re Re Re Re Re Re Re Re Re Re Re Re Re Re Re Re Re Re Re Re Re Re Re Te Te Te Hf Te Te Te Te Hf Te Te Te Te Te Te Hf Te Te Te Te Hf Te Te Te Te Te Te Hf Te Te Te Te Hf Te Te Te Te Te Te Hf Te Te Te Te Hf Te Te Te", "substrate_atoms": 90, "positions_from_the_learned_potential_A": [[2.75, 3.33, 7.05], [1.37, 1.11, 7.69], [1.37, 3.33, 9.27], [0.0, 1.11, 10.08], [2.75, 3.34, 11.69], [1.37, 1.1, 12.47], [1.39, 3.32, 14.06], [0.0, 1.1, 14.95], [2.76, 3.29, 16.43], [1.39, 1.09, 17.26], [2.75, 7.78, 7.05], [1.37, 5.56, 7.69], [1.37, 7.78, 9.27], [0.0, 5.56, 10.08], [2.75, 7.78, 11.69], [1.38, 5.56, 12.44], [1.38, 7.79, 14.05], [0.01, 5.55, 14.82], [2.75, 7.73, 16.32], [1.37, 5.62, 17.17], [2.75, 12.23, 7.05], [1.37, 10.01, 7.69], [1.37, 12.23, 9.27], [0.0, 10.01, 10.08], [2.75, 12.23, 11.69], [1.37, 10.02, 12.47], [1.37, 12.25, 14.11], [0.01, 10.04, 14.89], [2.75, 12.29, 16.44], [1.44, 9.89, 17.19], [5.5, 3.33, 7.05], [4.13, 1.11, 7.69], [4.13, 3.33, 9.27], [2.75, 1.11, 10.08], [5.5, 3.34, 11.69], [4.13, 1.1, 12.47], [4.12, 3.31, 14.06], [2.75, 1.12, 14.87], [5.47, 3.35, 16.41], [4.12, 1.09, 17.26], [5.5, 7.78, 7.05], [4.13, 5.56, 7.69], [4.13, 7.78, 9.27], [2.75, 5.56, 10.08], [5.5, 7.78, 11.69], [4.12, 5.56, 12.45], [4.13, 7.79, 14.06], [2.76, 5.5, 14.86], [5.55, 7.81, 16.34], [4.14, 5.63, 17.17], [5.5, 12.23, 7.05], [4.13, 10.01, 7.69], [4.13, 12.23, 9.27], [2.75, 10.01, 10.08], [5.5, 12.23, 11.69], [4.13, 10.02, 12.47], [4.13, 12.25, 14.11], [2.75, 10.05, 14.84], [5.51, 12.25, 16.49], [4.07, 9.89, 17.18], [0.0, 3.33, 7.05], [6.88, 1.11, 7.69], [6.88, 3.33, 9.27], [5.5, 1.11, 10.08], [8.25, 3.34, 11.69], [6.88, 1.11, 12.49], [6.88, 3.3, 14.1], [5.51, 1.1, 14.95], [0.04, 3.35, 16.41], [6.88, 1.18, 17.25], [0.0, 7.78, 7.05], [6.88, 5.56, 7.69], [6.88, 7.78, 9.27], [5.5, 5.56, 10.08], [8.25, 7.78, 11.69], [6.88, 5.54, 12.45], [6.88, 7.81, 14.02], [5.5, 5.55, 14.82], [8.21, 7.81, 16.34], [6.88, 5.58, 17.04], [0.0, 12.23, 7.05], [6.88, 10.01, 7.69], [6.88, 12.23, 9.27], [5.5, 10.01, 10.08], [8.25, 12.23, 11.69], [6.88, 10.03, 12.47], [6.88, 12.24, 14.13], [5.5, 10.04, 14.88], [0.0, 12.25, 16.5], [6.88, 10.01, 17.29], [0.71, 3.84, 31.35], [0.71, 1.09, 31.35], [2.78, 9.15, 29.89], [2.77, 2.47, 29.71], [0.7, 11.62, 29.26], [0.71, 6.66, 29.26], [2.77, 0.01, 28.11], [2.77, 4.93, 28.11], [0.72, 9.14, 27.69], [0.71, 2.47, 27.52], [6.9, 7.77, 26.06], [6.91, 10.51, 26.06], [2.77, 3.84, 23.95], [2.78, 1.1, 23.97], [0.77, 9.56, 22.44], [0.72, 2.55, 22.45], [6.87, 11.66, 22.24], [6.89, 6.87, 22.18], [0.92, 1.2, 19.92], [0.63, 5.05, 21.13], [6.88, 9.3, 20.41], [6.9, 3.54, 18.77], [0.76, 7.72, 18.91], [0.31, 11.34, 19.09], [4.83, 3.84, 31.35], [4.84, 1.09, 31.35], [6.9, 9.15, 29.89], [6.9, 2.47, 29.71], [4.83, 11.62, 29.26], [4.84, 6.66, 29.26], [6.9, 0.01, 28.11], [6.9, 4.93, 28.11], [4.84, 9.14, 27.69], [4.84, 2.47, 27.52], [2.78, 7.77, 26.06], [2.78, 10.51, 26.06], [6.9, 3.84, 23.95], [6.91, 1.1, 23.97], [4.73, 9.58, 22.44], [4.84, 2.55, 22.45], [2.75, 12.23, 21.4], [2.75, 7.49, 21.98], [4.65, 1.22, 19.9], [4.9, 5.05, 21.13], [2.75, 9.73, 19.98], [2.76, 4.19, 18.94], [4.74, 7.72, 18.91], [5.18, 11.35, 19.09]], "relaxed_positions_A": [[2.75, 3.33, 7.05], [1.37, 1.11, 7.69], [1.37, 3.33, 9.27], [0.0, 1.11, 10.08], [2.75, 3.34, 11.69], [1.37, 1.1, 12.49], [1.38, 3.32, 14.05], [-0.0, 1.1, 14.96], [2.75, 3.29, 16.42], [1.4, 1.1, 17.28], [2.75, 7.78, 7.05], [1.37, 5.56, 7.69], [1.37, 7.78, 9.27], [0.0, 5.56, 10.08], [2.75, 7.78, 11.69], [1.38, 5.56, 12.47], [1.37, 7.78, 14.06], [-0.0, 5.56, 14.83], [2.75, 7.75, 16.34], [1.36, 5.63, 17.19], [2.75, 12.23, 7.05], [1.37, 10.01, 7.69], [1.37, 12.23, 9.27], [0.0, 10.01, 10.08], [2.75, 12.23, 11.69], [1.37, 10.01, 12.48], [1.37, 12.24, 14.1], [0.01, 10.03, 14.89], [2.75, 12.27, 16.42], [1.42, 9.92, 17.21], [5.5, 3.33, 7.05], [4.13, 1.11, 7.69], [4.13, 3.33, 9.27], [2.75, 1.11, 10.08], [5.5, 3.34, 11.69], [4.13, 1.1, 12.49], [4.13, 3.32, 14.05], [2.75, 1.1, 14.85], [5.47, 3.36, 16.4], [4.1, 1.1, 17.28], [5.5, 7.78, 7.05], [4.13, 5.56, 7.69], [4.13, 7.78, 9.27], [2.75, 5.56, 10.08], [5.5, 7.78, 11.69], [4.12, 5.56, 12.47], [4.13, 7.78, 14.06], [2.75, 5.51, 14.88], [5.53, 7.84, 16.36], [4.15, 5.63, 17.18], [5.5, 12.23, 7.05], [4.13, 10.01, 7.69], [4.13, 12.23, 9.27], [2.75, 10.01, 10.08], [5.5, 12.23, 11.69], [4.13, 10.01, 12.48], [4.13, 12.24, 14.1], [2.75, 10.04, 14.86], [5.5, 12.22, 16.48], [4.08, 9.92, 17.21], [0.0, 3.33, 7.05], [6.88, 1.11, 7.69], [6.88, 3.33, 9.27], [5.5, 1.11, 10.08], [8.25, 3.34, 11.69], [6.88, 1.12, 12.51], [6.88, 3.32, 14.09], [5.5, 1.1, 14.96], [0.04, 3.36, 16.4], [6.88, 1.22, 17.27], [0.0, 7.78, 7.05], [6.88, 5.56, 7.69], [6.88, 7.78, 9.27], [5.5, 5.56, 10.08], [8.25, 7.78, 11.69], [6.88, 5.55, 12.47], [6.88, 7.8, 14.02], [5.5, 5.56, 14.83], [8.23, 7.84, 16.36], [6.88, 5.58, 17.06], [0.0, 12.23, 7.05], [6.88, 10.01, 7.69], [6.88, 12.23, 9.27], [5.5, 10.01, 10.08], [8.25, 12.23, 11.69], [6.88, 10.02, 12.48], [6.88, 12.24, 14.11], [5.5, 10.03, 14.89], [0.0, 12.22, 16.48], [6.88, 10.01, 17.35], [0.69, 3.76, 31.43], [0.7, 1.01, 31.42], [2.76, 9.07, 29.96], [2.76, 2.39, 29.78], [0.69, 11.54, 29.33], [0.69, 6.58, 29.33], [2.76, -0.07, 28.19], [2.75, 4.85, 28.18], [0.7, 9.06, 27.76], [0.7, 2.4, 27.59], [6.89, 7.69, 26.13], [6.89, 10.43, 26.13], [2.76, 3.76, 24.03], [2.77, 1.02, 24.04], [0.74, 9.45, 22.5], [0.69, 2.49, 22.51], [6.88, 11.64, 22.28], [6.88, 7.02, 22.27], [0.82, 1.21, 20.0], [0.56, 4.99, 21.23], [6.88, 9.33, 20.45], [6.89, 3.59, 18.77], [0.73, 7.71, 18.96], [0.36, 11.39, 19.14], [4.82, 3.76, 31.43], [4.82, 1.01, 31.42], [6.89, 9.07, 29.96], [6.88, 2.39, 29.78], [4.81, 11.54, 29.33], [4.82, 6.58, 29.33], [6.89, -0.07, 28.19], [6.88, 4.85, 28.18], [4.83, 9.06, 27.76], [4.82, 2.4, 27.59], [2.76, 7.69, 26.13], [2.76, 10.43, 26.13], [6.88, 3.76, 24.03], [6.89, 1.02, 24.04], [4.76, 9.45, 22.5], [4.83, 2.49, 22.51], [2.76, 11.93, 21.67], [2.75, 7.37, 22.01], [4.71, 1.21, 20.0], [4.95, 4.99, 21.23], [2.75, 9.61, 20.04], [2.76, 4.18, 18.96], [4.78, 7.71, 18.96], [5.14, 11.39, 19.14]], "largest_force_eV_per_A": 0.046}, "notes_on_the_results": {"warnings": ["The interface has rearranged, moving an atom of Te in HfTe₅ by 2.2 Å. The work includes that, and another search could end elsewhere."]}, "run_times": ["structure search with the learned potential PET-MAD and D3 (138 atoms): 313 s on 16 vCPUs (AMD EPYC).", "r²SCAN+rVV10 relaxation of a slab in our DFT code, 3 runs (48 to 138 atoms): 49 to 368 s each on 16 vCPUs (AMD EPYC).", "r²SCAN+rVV10 single point of a slab in our DFT code (138 atoms): 221 s on 60 vCPUs (AMD EPYC).", "r²SCAN+rVV10 single point of a slab in our DFT code, 2 runs (48 to 90 atoms): 74 to 161 s each on 16 vCPUs (AMD EPYC)."]}